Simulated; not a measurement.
{"formula": "KNa2SbF6", "space_group": "R3", "property": "spin–orbit splittings at the band edges", "method": {"name": "r²SCAN with spin–orbit coupling", "program": "dft", "known_error": "In our tests on 11 semiconductors with no atom heavier than tellurium, r²SCAN's split-off energies were typically 5% under the measured ones (in Carrier and Wei, arXiv:cond-mat/0403409), while its gaps are usually too narrow, and its spin splittings have had only one test against measurement (Sakano et al., arXiv:1205.3005)."}, "notes": ["The bands, and so the gap, were made self-consistent with spin–orbit coupling, with no atom moved.", "Coordinates of k are in the reciprocal axes of the conventional cell.", "The remaining notes are on the crystal's structure and ground state.", "The gap of a halide in r²SCAN is typically 25 to 35% too narrow, by our tests."], "values": {"r²SCAN_gap_without_the_coupling_eV": 5.05, "r²SCAN_gap_with_the_coupling_eV": 5.01, "valence_top_at": "near k = (0, 0.38, 1.37)", "conduction_bottom_at": "near k = (0, 0.02, 1.48)", "valence_spin_splitting_meV": 2, "conduction_spin_splitting_meV": 4, "conduction_spin_splitting_coefficient_α_eV_Å": 0.09}, "structure": {"cell": {"a": 6.116, "c": 14.17}, "sites": [["K", "3a", 0, 0, 0], ["Na", "3a", 0, 0, 0.2313], ["Na", "3a", 0, 0, 0.7433], ["Sb", "3a", 0, 0, 0.515], ["F", "9b", 0.0382, 0.3394, 0.8123], ["F", "9b", 0.1055, 0.6971, 0.2812]], "relaxed_in": "r²SCAN", "starting_structure": "a calculated one from the Alexandria database"}, "ground_state": {"method": "r²SCAN", "program": "dft", "energy_above_hull_meV_per_atom": 35, "magnetic_order": "none"}, "notes_on_the_results": {"notes": ["Without the coupling, neither edge is a threefold level that lies clear of the other bands, so no split-off energy is given.", "Spins at the valence edge: the band's two branches lie 1.8 meV apart. The edge is a valley away from the k-points at which time reversal makes them meet, so it has no linear coefficient.", "Spins at the conduction edge: the band's two branches lie 4.3 meV apart. The edge lies 0.026 Å⁻¹ from the zone-boundary point k = (0, 0, 1.5), where time reversal makes them meet, and under 1 meV lower than the band there. Near that point they part by 2αk, with a linear coefficient α of 0.09 eV Å across [0 0 1] and next to nothing along it. The spins point towards the point or away from it, in a radial pattern. Their component along any one axis makes up at most 50% of their squared length, with each direction of k weighted by its splitting squared. Rashba's pattern makes up 7% of the spins' squared length, with the same weights."]}, "run_times": {"this_property": ["r²SCAN+SOC single point with band energies (10 atoms, 4×4×4 k-mesh, with a search for the band edges over many further k-points): 18 s on 16 vCPUs (Intel Xeon)."]}}